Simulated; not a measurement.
{"material": "Sb₂Te₂Se on HfS₃", "family": "stacked monolayers of unlike semiconductors", "design": {"first": "HfS3", "second": "Sb2Te2Se"}, "what": "The band offsets of one monolayer on another. The barrier for an electron is the second sheet's conduction edge less the first's, and for a hole the first's valence edge less the second's. Where a sheet's two faces are of different elements, the one named last faces the other sheet. A polar sheet's free structure may be given either way up. No sheet's stability was tested. Structures are Cartesian, in Å.", "method": "Each free sheet is relaxed in r²SCAN+rVV10 within its structure type, after a rough relaxation in PBEsol. Its band edges against the vacuum are HSE06's, with r²SCAN's shift by spin–orbit coupling. A slightly strained common cell, relaxed in r²SCAN+rVV10, adds the dipole that joining makes. It stands for a twisted or incommensurate stack, on which the spacing and binding depend. The sheets' mixing of states and screening of each other are left out, as are excitons, and an alloy is one ordered cell. All is in VASP, without spin polarisation.", "check_against_measurements": {"summary": "No barrier for electrons was scored against a measurement in this family. Five between dichalcogenides of Mo, W or Pt were missed by 0.07 eV on average (Baranowski 2017, Li 2021, Catanzaro 2023, Zhao 2024, Zhang 2025). The one that was found for another sheet, from MoS₂ into BN, is converted from two measurements for holes that disagree (Xing 2020, Huberich 2026), and the calculation is 1.3 eV under their mean. The barrier for holes failed its check, mostly through doubtful measurements that it missed by up to 2.8 eV, as from WSe₂ into SnS₂ (Zribi 2019). It was 0.4 to 0.5 eV too small into BN from three dichalcogenides (Ulstrup 2019, Sushko 2020, Magorrian 2022), and 0.4 too large from MoSe₂ into PbI₂ (Xiao 2020). From WS₂ into GaS it is 0.97 eV, against 0.58 for stoichiometric GaS and 0.92 for a sulphur-poor film (Lu 2021). The least change below is a guess from those misses. No binding energy was checked.", "properties": {"barrier for electrons": {"bar": "unchecked", "least_change_taken_as_resolved": "0.6 eV"}}, "failed": {"barrier for holes": "an error in a change of 1.12 eV, against a bar of 0.35 and 1.07 for predicting no change, mostly through three doubtful measurements among nine"}}, "caution": "Some of these results are doubtful; see the notes after them.", "first": {"name": "HfS3", "formula": "HfS3", "structure_type": "chains of trigonal prisms, like ZrSe₃", "edges_against_the_facing_vacuum_eV": {"r2SCAN": {"valence": -6.212, "conduction": -4.74}, "HSE06": {"valence": -6.55, "conduction": -4.603}, "HSE06_with_spin_orbit_shift": {"valence": -6.542, "conduction": -4.604}}, "edges_in_this_cell's_zone": ["0.25 Å⁻¹ from Γ", "Γ"], "gap_eV": 1.937, "least_direct_gap_eV": 1.941, "vacuum_rise_from_far_to_facing_side_eV": 0.0, "before_relaxing": {"symbols": ["Hf", "Hf", "S", "S", "S", "S", "S", "S"], "cell": [[3.627681, 0.0, 0.0], [0.0, 5.182528, 0.0], [0.0, 0.0, 19.890601]], "positions": [[2.720761, 0.718521, 11.319666], [0.90692, 3.279243, 8.570935], [0.90692, 4.841576, 12.849191], [0.90692, 0.702165, 9.474437], [2.720761, 3.295599, 10.416165], [0.90692, 1.742153, 12.890601], [2.720761, 2.255611, 7.0], [2.720761, 4.338716, 7.041411]]}, "relaxed": {"symbols": ["Hf", "Hf", "S", "S", "S", "S", "S", "S"], "cell": [[3.589597, 0.0, 0.0], [0.0, 5.108571, 0.0], [0.0, 0.0, 19.871308]], "positions": [[2.692198, 0.693097, 11.312253], [0.897399, 3.247617, 8.559054], [0.897399, 4.76112, 12.862485], [0.897399, 0.693672, 9.459936], [2.692198, 3.247043, 10.411372], [0.897399, 1.72512, 12.871308], [2.692198, 2.215595, 7.0], [2.692198, 4.288166, 7.008822]]}}, "second": {"name": "Sb2Te2Se", "formula": "Sb2Te2Se", "structure_type": "five planes, like Bi₂Te₃", "edges_against_the_facing_vacuum_eV": {"r2SCAN": {"valence": -5.104, "conduction": -4.239}, "HSE06": {"valence": -5.261, "conduction": -4.224}, "HSE06_with_spin_orbit_shift": {"valence": -5.204, "conduction": -4.442}}, "edges_in_this_cell's_zone": ["0.13 Å⁻¹ from Γ", "Γ"], "gap_eV": 0.762, "least_direct_gap_eV": 0.949, "vacuum_rise_from_far_to_facing_side_eV": 0.0, "before_relaxing": {"symbols": ["Te", "Sb", "Se", "Sb", "Te"], "cell": [[4.245, 0.0, 0.0], [-2.1225, 3.676278, 0.0], [0.0, 0.0, 18.845763]], "positions": [[0.0, 0.0, 7.0], [0.0, 2.450852, 8.415], [2.1225, 1.225426, 9.422881], [0.0, 0.0, 10.430763], [0.0, 2.450852, 11.845763]]}, "relaxed": {"symbols": ["Te", "Sb", "Se", "Sb", "Te"], "cell": [[4.186684, 0.0, 0.0], [-2.093342, 3.625775, 0.0], [0.0, 0.0, 21.052656]], "positions": [[0.0, 0.0, 7.0], [0.0, 2.417183, 8.733736], [2.093342, 1.208592, 10.526328], [-0.0, 0.0, 12.31892], [0.0, 2.417183, 14.052656]]}}, "alignment": "type II, with electrons in HfS₃ and holes in Sb₂Te₂Se, 0.61 eV apart", "barriers_from_first_into_second_eV": {"electron": 0.153, "hole": -1.328}, "stack": {"principal_strains": [[0.0205, -0.0138], [0.0144, -0.0194]], "spacing_A": 3.537, "rigid_binding_meV_per_A2": 15.78, "rise_of_second_sheet_by_the_dipole_eV": -0.009, "before_relaxing": {"symbols": ["Hf", "Hf", "S", "S", "S", "S", "S", "S", "Hf", "Hf", "S", "S", "S", "S", "S", "S", "Hf", "Hf", "S", "S", "S", "S", "S", "S", "Hf", "Hf", "S", "S", "S", "S", "S", "S", "Hf", "Hf", "S", "S", "S", "S", "S", "S", "Hf", "Hf", "S", "S", "S", "S", "S", "S", "Hf", "Hf", "S", "S", "S", "S", "S", "S", "Hf", "Hf", "S", "S", "S", "S", "S", "S", "Hf", "Hf", "S", "S", "S", "S", "S", "S", "Te", "Sb", "Se", "Sb", "Te", "Te", "Sb", "Se", "Sb", "Te", "Te", "Sb", "Se", "Sb", "Te", "Te", "Sb", "Se", "Sb", "Te", "Te", "Sb", "Se", "Sb", "Te", "Te", "Sb", "Se", "Sb", "Te", "Te", "Sb", "Se", "Sb", "Te", "Te", "Sb", "Se", "Sb", "Te", "Te", "Sb", "Se", "Sb", "Te", "Te", "Sb", "Se", "Sb", "Te", "Te", "Sb", "Se", "Sb", "Te"], "cell": [[10.923944, 0.0, 0.0], [0.401145, 15.205655, 0.0], [0.0, 0.0, 30.415964]], "positions": [[2.749128, 0.687667, 11.312253], [0.995334, 3.222176, 8.559054], [1.034949, 4.723822, 12.862485], [0.928485, 0.688238, 9.459936], [2.815977, 3.221606, 10.411372], [0.955483, 1.711606, 12.871308], [2.788979, 2.198239, 7.0], [2.843228, 4.254573, 7.008822], [2.882843, 5.756219, 11.312253], [1.129049, 8.290728, 8.559054], [1.168664, 9.792374, 12.862485], [1.0622, 5.75679, 9.459936], [2.949691, 8.290158, 10.411372], [1.089198, 6.780157, 12.871308], [2.922694, 7.26679, 7.0], [2.976943, 9.323125, 7.008822], [3.016558, 10.824771, 11.312253], [1.262764, 13.359279, 8.559054], [1.302379, 14.860926, 12.862485], [1.195915, 10.825341, 9.459936], [3.083406, 13.35871, 10.411372], [1.222913, 11.848709, 12.871308], [3.056409, 12.335342, 7.0], [3.110657, 14.391677, 7.008822], [6.390443, 0.687667, 11.312253], [4.636648, 3.222176, 8.559054], [4.676264, 4.723822, 12.862485], [4.5698, 0.688238, 9.459936], [6.457291, 3.221606, 10.411372], [4.596798, 1.711606, 12.871308], [6.430294, 2.198239, 7.0], [6.484542, 4.254573, 7.008822], [6.524158, 5.756219, 11.312253], [4.770363, 8.290728, 8.559054], [4.809979, 9.792374, 12.862485], [4.703515, 5.75679, 9.459936], [6.591006, 8.290158, 10.411372], [4.730513, 6.780157, 12.871308], [6.564009, 7.26679, 7.0], [6.618257, 9.323125, 7.008822], [6.657873, 10.824771, 11.312253], [4.904078, 13.359279, 8.559054], [4.943694, 14.860926, 12.862485], [4.83723, 10.825341, 9.459936], [6.724721, 13.35871, 10.411372], [4.864228, 11.848709, 12.871308], [6.697724, 12.335342, 7.0], [6.751972, 14.391677, 7.008822], [10.031758, 0.687667, 11.312253], [8.277963, 3.222176, 8.559054], [8.317579, 4.723822, 12.862485], [8.211115, 0.688238, 9.459936], [10.098606, 3.221606, 10.411372], [8.238112, 1.711606, 12.871308], [10.071608, 2.198239, 7.0], [10.125857, 4.254573, 7.008822], [10.165472, 5.756219, 11.312253], [8.411678, 8.290728, 8.559054], [8.451294, 9.792374, 12.862485], [8.34483, 5.75679, 9.459936], [10.232321, 8.290158, 10.411372], [8.371827, 6.780157, 12.871308], [10.205323, 7.26679, 7.0], [10.259572, 9.323125, 7.008822], [10.299187, 10.824771, 11.312253], [8.545393, 13.359279, 8.559054], [8.585009, 14.860926, 12.862485], [8.478545, 10.825341, 9.459936], [10.366036, 13.35871, 10.411372], [8.505542, 11.848709, 12.871308], [10.339038, 12.335342, 7.0], [10.393287, 14.391677, 7.008822], [8.582896, 12.61099, 23.415964], [7.86006, 10.307104, 21.682228], [6.25354, 12.150213, 19.889636], [8.582896, 12.61099, 18.097044], [7.86006, 10.307104, 16.363308], [9.466579, 8.463994, 23.415964], [8.743742, 6.160107, 21.682228], [7.137223, 8.003216, 19.889636], [9.466579, 8.463994, 18.097044], [8.743742, 6.160107, 16.363308], [10.350262, 4.316997, 23.415964], [9.627425, 2.01311, 21.682228], [8.020905, 3.856219, 19.889636], [10.350262, 4.316997, 18.097044], [9.627425, 2.01311, 16.363308], [4.647021, 13.993323, 23.415964], [3.924184, 11.689436, 21.682228], [2.317664, 13.532545, 19.889636], [4.647021, 13.993323, 18.097044], [3.924184, 11.689436, 16.363308], [5.530703, 9.846326, 23.415964], [4.807867, 7.542439, 21.682228], [3.201347, 9.385548, 19.889636], [5.530703, 9.846326, 18.097044], [4.807867, 7.542439, 16.363308], [6.414386, 5.699329, 23.415964], [5.691549, 3.395442, 21.682228], [4.08503, 5.238551, 19.889636], [6.414386, 5.699329, 18.097044], [5.691549, 3.395442, 16.363308], [7.298069, 1.552332, 23.415964], [6.976377, 14.4541, 21.682228], [4.968712, 1.091555, 19.889636], [7.298069, 1.552332, 18.097044], [6.976377, 14.4541, 16.363308], [1.594828, 11.228658, 23.415964], [0.871991, 8.924771, 21.682228], [10.189416, 10.76788, 19.889636], [1.594828, 11.228658, 18.097044], [0.871991, 8.924771, 16.363308], [2.47851, 7.081661, 23.415964], [1.755674, 4.777775, 21.682228], [11.073098, 6.620884, 19.889636], [2.47851, 7.081661, 18.097044], [1.755674, 4.777775, 16.363308], [3.362193, 2.934665, 23.415964], [2.639356, 0.630778, 21.682228], [1.032837, 2.473887, 19.889636], [3.362193, 2.934665, 18.097044], [2.639356, 0.630778, 16.363308], [0.31, 0.17, 23.415964], [10.912253, 13.071768, 21.682228], [9.305733, 14.914877, 19.889636], [0.31, 0.17, 18.097044], [10.912253, 13.071768, 16.363308]]}, "relaxed": {"symbols": ["Hf", "Hf", "S", "S", "S", "S", "S", "S", "Hf", "Hf", "S", "S", "S", "S", "S", "S", "Hf", "Hf", "S", "S", "S", "S", "S", "S", "Hf", "Hf", "S", "S", "S", "S", "S", "S", "Hf", "Hf", "S", "S", "S", "S", "S", "S", "Hf", "Hf", "S", "S", "S", "S", "S", "S", "Hf", "Hf", "S", "S", "S", "S", "S", "S", "Hf", "Hf", "S", "S", "S", "S", "S", "S", "Hf", "Hf", "S", "S", "S", "S", "S", "S", "Te", "Sb", "Se", "Sb", "Te", "Te", "Sb", "Se", "Sb", "Te", "Te", "Sb", "Se", "Sb", "Te", "Te", "Sb", "Se", "Sb", "Te", "Te", "Sb", "Se", "Sb", "Te", "Te", "Sb", "Se", "Sb", "Te", "Te", "Sb", "Se", "Sb", "Te", "Te", "Sb", "Se", "Sb", "Te", "Te", "Sb", "Se", "Sb", "Te", "Te", "Sb", "Se", "Sb", "Te", "Te", "Sb", "Se", "Sb", "Te"], "cell": [[10.923944, 0.0, 0.0], [0.401145, 15.205655, 0.0], [0.0, 0.0, 30.467916]], "positions": [[2.746635, 0.688974, 11.318824], [0.99475, 3.221558, 8.548865], [1.044437, 4.703863, 12.81564], [0.928252, 0.689568, 9.470722], [2.817131, 3.218591, 10.393133], [0.933658, 1.723171, 12.872485], [2.806463, 2.186141, 7.00392], [2.82115, 4.257222, 7.008132], [2.878695, 5.752834, 11.304999], [1.128974, 8.291764, 8.546473], [1.192083, 9.783191, 12.82436], [1.061024, 5.759688, 9.461422], [2.95016, 8.2884, 10.389235], [1.070215, 6.773498, 12.879928], [2.943439, 7.2603, 7.0], [2.954606, 9.331444, 7.011248], [3.022518, 10.826942, 11.306929], [1.264316, 13.360474, 8.550006], [1.320299, 14.858678, 12.863552], [1.198259, 10.828837, 9.465446], [3.084016, 13.36255, 10.393993], [1.214212, 11.853545, 12.863533], [3.080037, 12.324533, 7.010196], [3.091987, 14.39488, 7.008451], [6.387211, 0.683975, 11.316074], [4.636012, 3.220709, 8.54733], [4.686477, 4.724454, 12.864617], [4.568019, 0.688166, 9.470867], [6.457156, 3.2162, 10.393671], [4.573574, 1.723859, 12.864799], [6.448015, 2.185493, 7.003566], [6.46306, 4.256735, 7.006979], [6.522712, 5.74452, 11.304003], [4.769986, 8.289625, 8.546957], [4.829559, 9.799094, 12.871216], [4.702162, 5.750851, 9.461729], [6.591008, 8.285614, 10.388402], [4.711604, 6.794773, 12.816401], [6.584741, 7.259892, 7.000541], [6.596136, 9.33111, 7.011506], [6.662955, 10.821769, 11.3078], [4.905868, 13.360473, 8.551236], [4.958053, 14.8592, 12.86835], [4.839985, 10.823837, 9.465399], [6.727412, 13.360127, 10.394637], [4.85797, 11.869945, 12.830559], [6.720253, 12.324744, 7.009476], [6.732627, 14.395188, 7.008747], [10.031278, 0.692677, 11.316189], [8.277165, 3.220292, 8.54719], [8.338926, 4.722204, 12.864371], [8.210254, 0.688618, 9.470103], [10.097698, 3.221596, 10.392395], [8.203516, 1.726803, 12.85371], [10.090086, 2.18623, 7.003879], [10.104862, 4.257184, 7.007993], [10.162051, 5.757723, 11.305629], [8.411539, 8.290757, 8.547538], [8.481128, 9.781798, 12.831088], [8.344692, 5.75296, 9.460376], [10.234294, 8.291026, 10.388935], [8.342607, 6.793035, 12.83058], [10.225506, 7.260623, 7.000193], [10.23669, 9.331715, 7.011552], [10.302823, 10.832201, 11.306962], [8.547149, 13.361056, 8.549542], [8.615078, 14.862176, 12.859824], [8.480452, 10.828342, 9.464864], [10.367159, 13.364089, 10.394562], [8.486808, 11.852407, 12.868013], [10.36194, 12.324615, 7.00928], [10.374547, 14.394866, 7.008027], [8.548066, 12.620357, 23.466691], [7.852533, 10.309223, 21.727774], [6.251894, 12.155231, 19.933309], [8.591163, 12.615765, 18.122873], [7.88457, 10.301209, 16.402098], [9.43172, 8.472099, 23.466284], [8.736193, 6.16152, 21.730631], [7.136002, 8.001352, 19.933836], [9.474146, 8.462387, 18.137741], [8.78874, 6.149023, 16.406418], [10.319008, 4.326415, 23.465122], [9.619942, 2.008823, 21.726805], [8.025371, 3.852502, 19.923522], [10.357817, 4.314819, 18.136053], [9.668961, 2.004726, 16.378357], [4.614705, 14.003088, 23.467916], [3.91685, 11.690917, 21.725388], [2.318398, 13.53212, 19.933811], [4.654834, 13.999259, 18.120804], [3.946144, 11.676321, 16.3934], [5.496611, 9.853491, 23.466132], [4.802494, 7.546071, 21.730054], [3.199168, 9.392247, 19.934115], [5.532564, 9.847991, 18.138465], [4.844057, 7.540338, 16.401398], [6.379365, 5.708049, 23.465378], [5.684412, 3.392536, 21.730641], [4.087245, 5.235214, 19.923568], [6.416316, 5.693526, 18.133347], [5.735559, 3.384975, 16.377234], [7.266159, 1.563976, 23.465584], [6.96752, 14.450313, 21.72811], [4.972687, 1.088991, 19.92641], [7.304923, 1.553141, 18.116532], [7.002779, 14.44155, 16.374274], [1.559788, 11.237736, 23.466365], [0.864853, 8.928461, 21.73162], [10.183745, 10.772968, 19.931768], [1.595231, 11.23012, 18.125531], [0.901183, 8.91016, 16.398808], [2.443147, 7.091276, 23.465445], [1.747784, 4.77673, 21.731776], [11.071702, 6.62053, 19.929269], [2.486181, 7.078524, 18.138535], [1.801196, 4.772949, 16.396101], [3.330772, 2.944514, 23.464785], [2.630556, 0.626076, 21.725929], [1.039769, 2.466982, 19.927844], [3.374254, 2.933244, 18.123164], [2.674916, 0.621392, 16.377505], [0.277432, 0.17965, 23.466111], [10.904933, 13.071399, 21.726365], [9.310076, 14.918435, 19.930935], [0.313809, 0.17204, 18.118858], [10.935193, 13.063913, 16.375803]]}}, "notes_on_the_results": {"warnings": ["One barrier is too near zero for this method to settle the type of alignment."]}, "run_times": ["r²SCAN+rVV10 relaxation of a free sheet in VASP, on 9×6 k-points (8 atoms): 1,474 s on 16 vCPUs (AMD EPYC).", "r²SCAN and HSE06 bands of a free sheet in VASP, on 14×10 k-points (8 atoms): 429 s on 60 vCPUs (Intel Xeon).", "r²SCAN bands of a free sheet with spin–orbit coupling in VASP, on 14×10 k-points (8 atoms): 334 s on 60 vCPUs (AMD EPYC).", "r²SCAN+rVV10 relaxation of a free sheet in VASP, on 8×8 k-points (5 atoms): 935 s on 16 vCPUs (AMD EPYC).", "r²SCAN and HSE06 bands of a free sheet in VASP, on 12×12 k-points (5 atoms): 254 s on 16 vCPUs (AMD EPYC).", "r²SCAN bands of a free sheet with spin–orbit coupling in VASP, on 24×24 k-points (5 atoms): 372 s on 16 vCPUs (AMD EPYC).", "r²SCAN+rVV10 search for the stack's spacing in VASP, on 2×2 k-points (127 atoms): 2,424 s on 60 vCPUs (Intel Xeon).", "r²SCAN+rVV10 relaxation of the stack in VASP, on 2×2 k-points, 2 runs (127 atoms): 3,321 to 4,092 s each on 60 vCPUs (AMD EPYC, Intel Xeon).", "r²SCAN+rVV10 energy and dipole of the stack in VASP, on 2×2 k-points (127 atoms): 2,267 s on 60 vCPUs (Intel Xeon).", "r²SCAN+rVV10 energy and dipole of the stack's lower sheet in VASP, on 2×2 k-points (72 atoms): 1,161 s on 60 vCPUs (Intel Xeon).", "r²SCAN+rVV10 energy and dipole of the stack's upper sheet in VASP, on 2×2 k-points (55 atoms): 761 s on 60 vCPUs (Intel Xeon)."]}